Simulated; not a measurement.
{"subject": "Diffusion of one H adatom on monolayer 1T-HfSe₂", "series": ["Adatoms on monolayer 1T-HfSe₂, in which the adatom changes", "H adatoms on free-standing monolayers, in which the monolayer changes"], "substrate": "The cell has Hf₁₆Se₃₂ and one adatom, in 15.02 × 15.02 Å at 60°, and is 18.6 Å high. The sheet is free-standing, with no atom held, and its unstrained r²SCAN+rVV10 lattice constant is 3.755 Å. The clean slab was relaxed in each semilocal method, also from one random shake, which found nothing lower by over 0.02 eV.", "method": {"r²SCAN+rVV10": "Plane-wave PAW in the DFT code, with a cutoff of 510 eV (the middle of a smooth one), 2 × 2 k-points centred on Γ, Gaussian smearing of 0.01 eV extrapolated to zero, and a dipole correction. Spin is collinear, with a free moment. Each site and saddle is converged to 0.03 eV/Å on DFT's own forces, and each saddle's DFT curvature along its path is negative or nearly zero, unless a doubt says otherwise. Forces had an SCF tolerance of 1e-6 eV an atom, which is looser than the default. Each energy had the default, and the program's search for lower electronic states.", "rev-vdW-DF2": "Converged in the same way at its own lattice constant (-0.1%), with a cutoff of 510 eV. Its points began at r²SCAN+rVV10's, and it had no search of its own for other sites or paths.", "PBEsol": "Converged in the same way at its own lattice constant (-1.2%), with a cutoff of 510 eV. r²SCAN+rVV10's points didn't give its barriers, so it had a search of its own, from those paths.", "HSE06+D3(BJ)": "Single points on r²SCAN+rVV10's structures, at 510 eV, with the search for lower electronic states. D3 has its published weights, under which its coefficients can jump along a path, so the barriers are HSE06's without it. Only each route's highest saddle was repeated.", "search": "The learned potential PET-MAD-S v1.6.0, corrected to this case's 35 r²SCAN+rVV10 points, proposed the structures. From 8 unlike places it found 2 sites and traced 3 paths between sites. Exchange with the surface's atoms isn't covered. Every energy here is DFT's, but which sites a saddle joins, and the stability of each point in other directions, rest on that corrected potential.", "left_out": "The energies have no zero-point or thermal part, and no spin–orbit coupling. The cell is neutral, and the surface has no defects but those named."}, "known_errors": ["Against 87 measured barriers on flat faces, mostly of metals, r²SCAN+rVV10's median error is 26% (0.08 eV), more often too high than too low, which misses our mark of 20%. Between cases that share an adatom or a substrate and differ by over 0.1 eV, it has the right order in 169 of 186 pairs, with a mean error of 47% of the mean difference. The measurements have errors too, and those of different laboratories sometimes differ severalfold. Only 9 of them aren't on metals (Ge(001), Si(001), TiO2(110), graphene), and there the median error is 31% (0.09 eV), or 26% in PBEsol.", "Against 26 measured adsorption energies of metal atoms, nearly all on metals, r²SCAN+rVV10's median error is 26% (0.53 eV; always guessing the measured median gives 15%), and it binds too strongly in 21. That misses our mark of 10%.", "A harder search from other starts, begun on another potential, was made for 10 random cases of this sort. It changed 1 of 8 barriers by over 0.03 eV (+0.03 eV), and 1 more had a value in only one of the searches. Rearranged structures are only met by chance, and it met one over 0.1 eV below the usual search's lowest in none of those cases. In one its lowest site was 0.4 eV (15%) higher.", "In 5 random cases on sheets, a wider cell changed barriers by a mean of 0.01 eV (2% of their mean size) and at most 0.02 eV, and adsorption energies by a mean of 0.03 eV (1% of their mean size) and at most 0.08 eV. In 1 case the larger cell gave no barrier."], "meanings": "An adsorption energy is from the clean slab and the free atom, and is negative where the atom binds. A barrier for hopping is the highest saddle on the lowest route that was found from the adatom's lowest site to a copy of it, less that site's energy. A structure counts as rearranged, and not as a site, if an atom of the slab has left its place, or if the adatom lies over 2 Å below where it would touch the slab from above (by covalent radii).", "doubts": ["Some of these results are doubtful; see the notes after them."], "energies_eV": {"barrier for hopping, in the easiest direction": {"r²SCAN+rVV10": 0.252, "rev-vdW-DF2": 0.204, "PBEsol": 0.171, "HSE06": 0.284}, "adsorption energy": {"r²SCAN+rVV10": -1.109, "rev-vdW-DF2": -1.361, "PBEsol": -1.435, "HSE06+D3(BJ)": -0.995}}, "agreement_between_methods": ["The barrier for hopping spans 0.113 eV among these 4 methods, or 50% of their mean size.", "The adsorption energy spans 0.440 eV among these 4 methods, or 36% of their mean size.", "They agree on the sign of each energy that more than one of them gives."], "rates_per_second": {"about": "At 25, 100, 250 and 400 °C, for crossing one copy of that saddle from the site that its barrier counts from, by transition-state theory with no tunnelling or recrossing. Every method takes r²SCAN+rVV10's prefactors, which treat the adatom alone, on a held slab, as a quantum harmonic oscillator. The prefactors haven't been checked against measurements, and an error of 0.1 eV in a barrier changes a rate 49-fold at 25 °C and 5.6-fold at 400 °C.", "hopping, in the easiest direction": {"prefactor": "1.6e14, 8.9e13, 4.7e13, 3.4e13 (from vibrations of 12.1, 12.1 and 70.5 THz at the site, and 17.2 and 34.0 THz across the saddle)", "note": "The barrier is under 3 kT from 400 °C in PBEsol. The motion is then no longer by separate hops, and the rate is only a scale.", "r²SCAN+rVV10": "8.8e9, 3.5e10, 1.8e11, 4.4e11", "rev-vdW-DF2": "5.7e10, 1.6e11, 5.1e11, 1.0e12", "PBEsol": "2.1e11, 4.4e11, 1.1e12, 1.8e12", "HSE06": "2.5e9, 1.3e10, 8.6e10, 2.5e11", "fastest_over_slowest": "81, 34, 12, 7"}}, "routes_in_r²SCAN+rVV10": {"barrier for hopping, in the easiest direction": "Routes of this height span the whole plane. On the corrected potential one of them has 3 moves, of 1.6, 1.6 and 1.6 Å, and advances by (-1.9, -3.2) Å."}, "sites_and_saddles_in_r²SCAN+rVV10": {"lowest site": {"place": "the site above Se", "nearest_neighbours_A": "1 Se at 1.47", "height_over_the_clean_slab's_outermost_atom_A": 1.33, "most_displaced_atom_of_the_slab": "Hf, by 0.18 Å", "adatom's_Bader_charge_e": 0.0, "adatom's_Hirshfeld_moment_muB": 0.0, "cell's_moment_muB": 0.5, "atoms_around_the_adatom_A": "H 0.00 0.00 0.00; Se 0.00 0.00 -1.47; Hf 2.02 -1.17 -2.96; Hf 0.00 2.33 -2.96; Hf -2.02 -1.17 -2.96; Se 3.75 -0.01 -1.33; Se 1.88 -3.24 -1.33; Se 1.87 3.25 -1.33; Se -1.89 -3.24 -1.33; Se -1.87 3.25 -1.33; Se -3.75 -0.01 -1.33"}, "saddle of the hop": {"energy_over_the_lowest_site_eV": 0.252, "place": "1.0 Å from the site above Hf", "nearest_neighbours_A": "2 Se at 1.88, 1 Hf at 2.03", "height_over_the_clean_slab's_outermost_atom_A": 0.07, "most_displaced_atom_of_the_slab": "Hf, by 0.13 Å", "adatom's_Bader_charge_e": -0.06, "adatom's_Hirshfeld_moment_muB": 0.0, "adatom's_rough_share_of_the_motion_along_the_path": 0.81, "atoms_around_the_adatom_A": "H 0.00 0.00 0.00; Se 1.87 0.16 -0.03; Se -1.87 0.16 -0.03; Hf 0.00 -1.02 -1.75; Se 0.00 -3.11 -0.11; Se 0.00 3.37 -0.08; Se 0.00 1.21 -3.19; Hf -1.88 2.33 -1.67; Hf 1.88 2.34 -1.67; Hf 3.73 -0.98 -1.64; Hf -3.73 -0.98 -1.65"}, "other site 1": {"energy_over_the_lowest_site_eV": 0.164, "place": "a bond's middle", "nearest_neighbours_A": "1 Se at 1.50, 1 Hf at 2.34", "height_over_the_clean_slab's_outermost_atom_A": 0.36, "most_displaced_atom_of_the_slab": "Se, by 0.31 Å", "adatom's_Bader_charge_e": -0.1, "adatom's_Hirshfeld_moment_muB": 0.0, "atoms_around_the_adatom_A": "H 0.00 0.00 0.00; Se 1.29 0.76 -0.18; Hf -0.94 -0.53 -2.07; Se -0.82 -2.59 -0.39; Se -2.66 0.61 -0.40; Hf 3.02 -0.51 -1.96; Hf 1.06 2.89 -1.96; Se 1.08 -1.52 -3.46; Se -0.78 1.71 -3.46; Se 2.94 -2.62 -0.35; Se -0.81 3.88 -0.35"}}, "in_the_other_searches": {"PBEsol": {"lowest site": {"place": "the site above Se", "nearest_neighbours_A": "1 Se at 1.48", "size_of_the_adatom's_moment_muB": 0.0}, "saddle of the easiest hop": {"place": "a bond's middle", "nearest_neighbours_A": "1 Se at 1.49", "size_of_the_adatom's_moment_muB": 0.0}}}, "clean_surface": {"band_edges_on_a_Γ_centred_3x3_mesh_from_the_vacuum_eV": {"r²SCAN+rVV10": [-5.9, -4.94], "HSE06+D3(BJ)": [-6.1, -4.78]}, "the_same_at_the_k_points_of_the_adatom's_runs,_which_can_miss_the_edges": {"r²SCAN+rVV10": [-5.9, -4.95], "HSE06+D3(BJ)": [-6.1, -4.78]}}, "free_atom": {"moment_muB": {"r²SCAN+rVV10": 1.0, "rev-vdW-DF2": 1.0, "PBEsol": 1.0, "HSE06+D3(BJ)": 1.0}}, "notes_on_the_results": {"doubts": ["In r²SCAN+rVV10 the lowest site, saddle of the hop and other site 1 have partly filled or nearly touching levels, so the energy and moment there may depend on the cell and the k-mesh, and no polaron was sought.", "For the lowest site, the program warned in HSE06+D3(BJ) of excitonic instability.", "For the lowest site, the program warned in HSE06+D3(BJ) that the state's uneven filling of the k-points may be an artefact of exact exchange.", "In HSE06+D3(BJ) the lowest site and saddle of the hop have partly filled or nearly touching levels, so the energy and moment there may depend on the cell and the k-mesh, and no polaron was sought."]}, "run_times": ["r²SCAN+rVV10 scan of a sheet's lattice constant in the DFT code (3 atoms): 20 s on 8 vCPUs (AMD EPYC).", "r²SCAN+rVV10 relaxation of a clean slab (48 atoms): 264 s on 16 vCPUs (AMD EPYC).", "search for sites and paths on the learned potential PET-MAD-S v1.6.0 (49 atoms): 63 s on 8 vCPUs (Intel Xeon).", "r²SCAN+rVV10 single points that steer the search in the DFT code, 5 runs (49 atoms): 10 to 20 s each on one H100.", "search for sites and paths on the learned potential PET-MAD-S v1.6.0, corrected to the DFT points so far, 7 runs (49 atoms): 94 to 175 s each on 8 vCPUs (AMD EPYC, Intel Xeon).", "r²SCAN+rVV10 points that settle a minimum, and its search for lower states, in the DFT code, 3 runs (49 atoms): 33 to 60 s each on one H100.", "r²SCAN+rVV10 points that settle a saddle, and its search for lower states, in the DFT code, 3 runs (49 atoms): 44 to 97 s each on one H100.", "r²SCAN+rVV10 single point of a clean slab, with the search for lower states, in the DFT code (48 atoms): 345 s on 16 vCPUs (AMD EPYC).", "r²SCAN+rVV10 states of a free atom in the DFT code (1 atoms): 43 s on 8 vCPUs (AMD EPYC).", "r²SCAN+rVV10 single point of a clean slab, for its band edges, in the DFT code (48 atoms): 9 s on one H200.", "r²SCAN+rVV10 single points for the adatom's vibrations in the DFT code, 2 runs (49 atoms): 21 to 29 s each on one H100.", "rev-vdW-DF2 scan of a sheet's lattice constant in the DFT code (3 atoms): 25 s on 8 vCPUs (AMD EPYC).", "rev-vdW-DF2 relaxation of a clean slab, 2 runs (48 atoms): 17 to 152 s each on 16 vCPUs (AMD EPYC).", "rev-vdW-DF2 single point of a clean slab, with the search for lower states, in the DFT code (48 atoms): 140 s on 16 vCPUs (AMD EPYC).", "rev-vdW-DF2 states of a free atom in the DFT code (1 atoms): 23 s on 8 vCPUs (AMD EPYC).", "rev-vdW-DF2 points that settle a minimum, and its search for lower states, in the DFT code, 2 runs (49 atoms): 37 to 42 s each on one H100.", "rev-vdW-DF2 points that settle a saddle, and its search for lower states, in the DFT code, 2 runs (49 atoms): 33 to 60 s each on one H100.", "PBEsol scan of a sheet's lattice constant in the DFT code (3 atoms): 18 s on 8 vCPUs (AMD EPYC).", "PBEsol relaxation of a clean slab, 2 runs (48 atoms): 10 to 121 s each on 16 vCPUs (AMD EPYC).", "PBEsol single point of a clean slab, with the search for lower states, in the DFT code (48 atoms): 131 s on 16 vCPUs (AMD EPYC).", "PBEsol states of a free atom in the DFT code (1 atoms): 8 s on 8 vCPUs (AMD EPYC).", "PBEsol points that settle a minimum, and its search for lower states, in the DFT code, 2 runs (49 atoms): 35 to 38 s each on one H100.", "PBEsol points that settle a saddle, and its search for lower states, in the DFT code, 4 runs (49 atoms): 34 to 76 s each on one H100.", "PBEsol single points that steer the search in the DFT code, 3 runs (49 atoms): 11 to 16 s each on one H100.", "HSE06+D3(BJ) single point of a clean slab, with the search for lower states, in the DFT code (48 atoms): 53 s on one H200.", "HSE06+D3(BJ) states of a free atom in the DFT code (1 atoms): 17 s on 8 vCPUs (AMD EPYC).", "HSE06+D3(BJ) single point of a clean slab, for its band edges, in the DFT code (48 atoms): 15 s on one H200.", "HSE06+D3(BJ) single points, with the search for lower states, in the DFT code (49 atoms): 124 s on one H100."]}